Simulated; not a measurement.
{"material": "amorphous SiO₂/largely crystalline HfO₂ with an oxide layer of 75% Po and 25% Ta", "family": "dipole layers between amorphous silica and largely crystalline hafnia", "design": {"dopant": "Po", "codopant": "Ta", "share": 25}, "added_cations_1e14_per_cm2": {"Po": 5.44, "Ta": 1.81}, "method": "Learned potentials made this structure. NEP89 quenched the two films, and PET-MAD relaxed them, and then, with every mass set to 25 u, melted the middle of the stack at 5000 K, held it at 3200 K for 4.5 ps, cooled it to 1400 K in 9 ps and then to 100 K, and relaxed it. r²SCAN at 500 eV (PAW, Γ point, dipole correction) then relaxed it for up to 12 steps, towards 0.12 eV/Å. Atoms tagged 0 stayed where the potentials put them, and those tagged 2 moved as one body. The undoped stacks' and crystalline oxides' values were calculated beforehand in the DFT code, with the same PAW files. A threshold shift is the vacuum step of a blank, which is the same stack with a layer of HfO₂, less this stack's.", "check_against_measurements": "This method missed its check: for six elements, differences between mean shifts were 0.32 V off, where 0.25 was allowed and predicting no change gives 0.44. That supports a large change's direction, and not its size. The other quantities are unchecked. No measured shift was compared for Po.", "limits": "There is no silicon channel, gate metal or fixed charge, and the layer was put at the interface by hand. The potentials have no explicit long-range electrostatics. PET-MAD's energies favour large dipoles more than r²SCAN's do, so it probably exaggerates differences between layers. The slab's free faces can set its gap. The melt's height is fixed by an assumed volume for each oxide, which the added thickness mostly repeats.", "note": "This is one small glass. Its step scatters from glass to glass by 0.6 to 1.2 V, depending on the layer, so only the mean of many is a prediction. A state's shares are as the DFT code divides it among the atoms, and another division would give other shares.", "zero_of_the_shifts": "The blank only adds HfO₂ to HfO₂, which should shift nothing, yet its vacuum step lies 0.26 ± 0.05 V from that of the stack with no layer, for an unknown cause. So the zero of these shifts is unsure by about that much, and those from the blank were mostly more negative than the measured ones.", "threshold_shift_of_all_cells_V": {"mean": -0.857, "standard_error": 0.063, "cells": 126, "mean_from_the_stack_with_no_layer": -0.587}, "r2SCAN": {"vacuum_step_hafnia_less_silica_eV": -1.032, "slab_gap_eV": 3.46, "highest_filled_state_shares": {"Si": 0.0, "O": 0.95, "Hf": 0.04, "Ta": 0.0, "Po": 0.01}, "lowest_empty_state_shares": {"Si": 0.02, "O": 0.48, "Hf": 0.04, "Ta": 0.01, "Po": 0.45}, "threshold_shift_V": -0.216, "largest_force_left_eV_per_angstrom": 0.063, "dopants": {"Po": {"effective_coordination_number": 3.75, "oxygen_bond_angstrom": 2.077, "share_of_its_oxygens_on_Si": 0.23, "share_of_its_oxygens_on_Hf": 0.73}, "Ta": {"effective_coordination_number": 5.39, "oxygen_bond_angstrom": 1.954, "share_of_its_oxygens_on_Si": 0.42, "share_of_its_oxygens_on_Hf": 0.42}}, "Si_O_Si_bridges": 42, "oxygens_on_one_Si": 13, "O_O_bonds": 0}, "structure_from_the_learned_potentials": {"cell_angstrom": [10.5, 10.5, 30.0], "elements": "Si O O O O O O Si O Si O O Si O Si Si O O O O O O O Si O Si Si Si O Si O O Si O Si O O O Si Si O O O O O O Si Si O O O O O O Si Si O O O O O Si Si O O O O Si O Si O Si Hf O O Hf O O Hf Hf Hf O O Hf O O Hf O O O O O O Hf Hf O O Hf O O O O O O O O Hf O O Hf O O Hf Hf O O Hf O O O O O O Hf O Hf O O O Hf O O O Hf Hf Hf Hf O O O O O Hf Hf Ta O O O O O O O O Po Ta Po O O Po O O Po O O Po O Po O O", "tags": "1110101010101110100110010101011000111110100101100001110011010011010000012111122211122211212122121112111211122212212212112221211112122121212122221111111111111111111111111", "positions_angstrom": [[7.204, 4.025, 12.056], [2.182, 0.195, 10.96], [4.581, 6.451, 10.654], [4.388, 4.452, 6.302], [3.479, 8.775, 11.832], [7.135, 4.186, 6.235], [2.006, 2.488, 11.985], [8.097, 5.47, 6.61], [6.872, 2.422, 12.305], [2.338, 1.19, 6.046], [6.303, 1.307, 10.048], [5.652, 2.505, 7.679], [5.643, 7.444, 9.872], [7.097, 6.686, 10.001], [10.056, 10.105, 15.601], [0.326, 8.301, 8.671], [9.997, 1.47, 11.584], [5.387, 7.601, 8.279], [7.51, 8.94, 7.213], [6.26, 10.354, 12.374], [7.979, 0.277, 17.781], [2.685, 3.723, 8.014], [7.8, 0.941, 7.803], [0.549, 2.651, 11.218], [9.202, 10.196, 5.657], [5.983, 1.251, 11.622], [0.176, 9.542, 5.989], [4.878, 6.154, 12.232], [9.549, 5.746, 5.909], [3.028, 1.528, 11.183], [8.817, 9.228, 12.065], [5.148, 8.707, 6.017], [6.307, 1.23, 8.451], [0.181, 9.492, 7.603], [2.124, 9.07, 11.012], [5.538, 7.531, 12.872], [9.73, 8.154, 9.857], [3.656, 5.632, 13.121], [7.343, 5.235, 9.332], [5.132, 10.328, 6.274], [6.099, 8.08, 15.61], [1.743, 5.409, 6.074], [5.978, 4.854, 8.516], [0.026, 4.11, 11.601], [0.517, 6.892, 7.881], [3.508, 2.039, 9.739], [2.63, 6.101, 14.293], [0.481, 6.482, 6.307], [0.49, 7.967, 5.521], [2.345, 2.781, 5.588], [3.814, 0.568, 5.728], [5.63, 8.838, 10.659], [1.767, 8.567, 9.497], [5.532, 10.25, 16.656], [2.765, 4.144, 6.444], [6.256, 7.944, 6.949], [7.679, 4.162, 10.502], [4.504, 9.736, 13.965], [8.501, 5.274, 8.185], [4.407, 1.499, 12.025], [6.557, 0.323, 5.611], [7.849, 10.387, 6.542], [5.085, 9.031, 12.293], [0.87, 8.57, 11.904], [1.267, 0.123, 5.416], [0.919, 2.534, 9.639], [5.297, 0.058, 7.899], [2.272, 2.344, 8.759], [1.971, 1.234, 7.63], [5.749, 4.013, 7.125], [7.004, 6.656, 6.33], [9.869, 8.09, 11.501], [10.07, 2.145, 24.148], [4.058, 2.275, 19.776], [8.006, 2.631, 19.313], [1.581, 5.717, 20.17], [7.298, 0.474, 20.955], [3.672, 3.893, 24.575], [2.23, 7.392, 23.053], [4.821, 5.642, 24.141], [2.017, 2.066, 19.964], [0.214, 0.265, 19.203], [4.889, 7.899, 20.508], [10.068, 5.644, 24.157], [6.07, 5.643, 22.556], [6.112, 0.392, 24.522], [4.427, 1.092, 17.878], [6.656, 5.593, 18.819], [8.92, 7.395, 24.584], [8.459, 9.871, 15.302], [8.924, 0.401, 24.583], [2.397, 0.194, 20.848], [8.921, 3.892, 24.578], [4.819, 9.139, 24.147], [3.361, 9.06, 19.992], [0.82, 9.137, 22.572], [4.224, 1.894, 15.876], [9.458, 1.65, 18.323], [9.501, 6.694, 12.191], [0.863, 3.895, 24.521], [7.311, 7.187, 20.839], [6.594, 8.381, 18.43], [0.45, 2.86, 18.897], [3.348, 9.141, 22.759], [0.157, 3.624, 14.389], [6.643, 4.974, 16.116], [4.168, 8.579, 16.031], [8.599, 2.145, 22.759], [0.864, 0.394, 24.522], [7.485, 7.394, 23.05], [10.492, 0.849, 16.589], [3.672, 7.392, 24.574], [10.071, 9.143, 24.159], [5.588, 5.852, 20.516], [8.598, 9.146, 22.772], [3.344, 5.642, 22.758], [7.33, 3.926, 17.772], [0.827, 2.143, 22.566], [6.417, 3.975, 20.898], [1.679, 5.437, 18.159], [0.818, 5.647, 22.57], [3.351, 2.141, 22.765], [6.113, 3.899, 24.522], [6.146, 2.117, 20.284], [3.673, 0.39, 24.578], [6.588, 9.158, 20.319], [0.088, 0.021, 14.08], [2.639, 10.111, 15.771], [0.301, 8.906, 16.346], [7.486, 0.395, 23.055], [2.246, 7.456, 20.963], [8.597, 5.645, 22.769], [6.112, 7.389, 24.517], [8.304, 6.866, 18.838], [7.483, 3.895, 23.05], [1.477, 10.076, 17.541], [4.819, 2.142, 24.154], [8.664, 8.856, 19.443], [6.073, 2.149, 22.571], [3.05, 7.54, 14.816], [0.862, 7.394, 24.531], [6.073, 9.138, 22.565], [2.234, 3.892, 23.049], [2.235, 0.391, 23.051], [10.153, 5.067, 13.206], [1.206, 6.08, 13.55], [4.093, 6.992, 17.278], [2.441, 1.367, 18.046], [5.897, 4.906, 12.316], [2.557, 5.058, 15.559], [8.252, 7.531, 16.817], [5.113, 10.466, 19.656], [5.851, 2.542, 18.089], [8.901, 0.481, 13.016], [7.19, 9.372, 16.888], [10.462, 4.326, 16.433], [3.496, 9.472, 17.967], [1.51, 8.587, 18.938], [3.324, 0.908, 14.406], [10.193, 6.721, 19.878], [8.856, 2.971, 16.724], [3.576, 5.114, 17.487], [1.992, 3.902, 20.918], [8.257, 4.46, 13.169], [7.485, 6.504, 15.147], [3.768, 5.522, 19.687], [10.487, 8.88, 20.332], [9.537, 5.724, 15.19], [9.034, 5.192, 17.922]]}, "structure_after_r2SCAN": {"cell_angstrom": [10.5, 10.5, 30.0], "elements": "Si O O O O O O Si O Si O O Si O Si Si O O O O O O O Si O Si Si Si O Si O O Si O Si O O O Si Si O O O O O O Si Si O O O O O O Si Si O O O O O Si Si O O O O Si O Si O Si Hf O O Hf O O Hf Hf Hf O O Hf O O Hf O O O O O O Hf Hf O O Hf O O O O O O O O Hf O O Hf O O Hf Hf O O Hf O O O O O O Hf O Hf O O O Hf O O O Hf Hf Hf Hf O O O O O Hf Hf Ta O O O O O O O O Po Ta Po O O Po O O Po O O Po O Po O O", "tags": "1110101010101110100110010101011000111110100101100001110011010011010000012111122211122211212122121112111211122212212212112221211112122121212122221111111111111111111111111", "positions_angstrom": [[7.2, 3.994, 12.04], [2.173, 0.176, 11.034], [4.595, 6.419, 10.61], [4.388, 4.452, 6.302], [3.494, 8.729, 11.78], [7.135, 4.186, 6.235], [2.011, 2.494, 11.972], [8.097, 5.47, 6.61], [6.875, 2.394, 12.299], [2.338, 1.19, 6.046], [6.297, 1.297, 10.048], [5.652, 2.505, 7.679], [5.659, 7.426, 9.859], [7.111, 6.672, 10.001], [10.08, 10.055, 15.545], [0.326, 8.301, 8.671], [9.99, 1.488, 11.591], [5.387, 7.601, 8.279], [7.51, 8.94, 7.213], [6.268, 10.332, 12.363], [8.001, 0.191, 17.759], [2.685, 3.723, 8.014], [7.8, 0.941, 7.803], [0.551, 2.652, 11.208], [9.202, 10.196, 5.657], [5.981, 1.226, 11.62], [0.176, 9.542, 5.989], [4.871, 6.116, 12.184], [9.549, 5.746, 5.909], [3.024, 1.515, 11.182], [8.852, 9.243, 12.049], [5.148, 8.707, 6.017], [6.307, 1.23, 8.451], [0.181, 9.492, 7.603], [2.123, 9.046, 11.008], [5.532, 7.48, 12.847], [9.738, 8.124, 9.861], [3.62, 5.574, 13.013], [7.347, 5.222, 9.328], [5.132, 10.328, 6.274], [6.129, 7.992, 15.543], [1.743, 5.409, 6.074], [5.978, 4.854, 8.516], [0.031, 4.117, 11.567], [0.517, 6.892, 7.881], [3.501, 1.999, 9.731], [2.656, 6.035, 14.235], [0.481, 6.482, 6.307], [0.49, 7.967, 5.521], [2.345, 2.781, 5.588], [3.814, 0.568, 5.728], [5.656, 8.814, 10.655], [1.766, 8.589, 9.482], [5.578, 10.196, 16.559], [2.765, 4.144, 6.444], [6.256, 7.944, 6.949], [7.678, 4.138, 10.49], [4.502, 9.695, 13.896], [8.501, 5.274, 8.185], [4.407, 1.484, 12.02], [6.557, 0.323, 5.611], [7.849, 10.387, 6.542], [5.09, 8.994, 12.272], [0.878, 8.518, 11.893], [1.267, 0.123, 5.416], [0.919, 2.521, 9.633], [5.297, 0.058, 7.899], [2.272, 2.344, 8.759], [1.971, 1.234, 7.63], [5.749, 4.013, 7.125], [7.004, 6.656, 6.33], [9.865, 8.058, 11.506], [10.271, 2.045, 24.027], [4.068, 2.149, 19.609], [8.024, 2.591, 19.269], [1.7, 5.615, 20.083], [7.465, 0.383, 20.838], [3.873, 3.793, 24.454], [2.431, 7.292, 22.932], [5.022, 5.542, 24.02], [2.031, 1.967, 19.848], [0.304, 0.238, 19.213], [5.005, 7.831, 20.434], [10.27, 5.544, 24.036], [6.271, 5.543, 22.435], [6.313, 0.292, 24.401], [4.438, 1.048, 17.769], [6.749, 5.541, 18.739], [9.122, 7.295, 24.462], [8.486, 9.822, 15.239], [9.125, 0.301, 24.462], [2.521, 0.098, 20.738], [9.123, 3.792, 24.457], [5.02, 9.039, 24.026], [3.481, 8.983, 19.899], [1.021, 9.037, 22.45], [4.207, 1.823, 15.761], [9.478, 1.558, 18.318], [9.467, 6.689, 12.24], [1.064, 3.795, 24.4], [7.444, 7.1, 20.73], [6.66, 8.295, 18.346], [0.457, 2.83, 18.791], [3.549, 9.041, 22.638], [0.161, 3.545, 14.326], [6.672, 4.932, 16.05], [4.216, 8.52, 15.958], [8.8, 2.045, 22.638], [1.065, 0.294, 24.4], [7.686, 7.294, 22.928], [10.487, 0.781, 16.567], [3.873, 7.292, 24.452], [10.272, 9.043, 24.037], [5.664, 5.783, 20.424], [8.8, 9.046, 22.651], [3.545, 5.542, 22.637], [7.347, 3.853, 17.703], [1.028, 2.043, 22.444], [6.256, 3.862, 20.711], [1.733, 5.323, 18.05], [1.019, 5.547, 22.448], [3.552, 2.041, 22.643], [6.314, 3.799, 24.4], [6.187, 1.979, 20.18], [3.874, 0.29, 24.456], [6.723, 9.088, 20.224], [0.114, 0.032, 14.048], [2.635, 10.023, 15.692], [0.32, 8.852, 16.286], [7.688, 0.295, 22.934], [2.359, 7.37, 20.85], [8.798, 5.545, 22.647], [6.313, 7.289, 24.396], [8.413, 6.804, 18.752], [7.684, 3.795, 22.928], [1.504, 10.012, 17.488], [5.02, 2.042, 24.033], [8.81, 8.766, 19.342], [6.274, 2.049, 22.45], [3.12, 7.467, 14.742], [1.064, 7.294, 24.41], [6.274, 9.038, 22.443], [2.435, 3.792, 22.928], [2.437, 0.291, 22.929], [10.163, 5.009, 13.214], [1.2, 6.043, 13.559], [4.078, 6.986, 17.256], [2.436, 1.328, 17.9], [5.891, 4.87, 12.298], [2.648, 4.978, 15.484], [8.312, 7.475, 16.72], [5.233, 10.408, 19.584], [5.894, 2.473, 17.956], [8.935, 0.466, 12.998], [7.223, 9.309, 16.819], [10.479, 4.218, 16.435], [3.555, 9.482, 17.892], [1.584, 8.527, 18.868], [3.293, 0.819, 14.346], [10.313, 6.629, 19.815], [8.882, 2.876, 16.698], [3.639, 5.087, 17.386], [2.108, 3.794, 20.797], [8.25, 4.42, 13.159], [7.536, 6.439, 15.085], [3.838, 5.467, 19.561], [10.612, 8.75, 20.296], [9.539, 5.626, 15.178], [9.113, 5.116, 17.838]]}, "run_times": ["melt and quench of 2 cells with the learned potential PET-MAD, 64 runs (169 atoms): 2,143 to 4,948 s each on 4 vCPUs (AMD EPYC, Intel Xeon).", "r²SCAN relaxation, 128 runs (169 atoms): 543 to 2,041 s each on 16 vCPUs (AMD EPYC, Intel Xeon).", "HSE06 single point, 4 runs (169 atoms): 779 to 1,603 s each on 16 vCPUs (AMD EPYC)."]}